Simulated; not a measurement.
{"title": "On GaN(0001), with three F for every four top Ga atoms, SiHCl(CH₃)₂ hands one Cl to one Ga atom, and leaves with one of the surface's halogen atoms", "sort": "barrier of a ligand exchange", "process": "A model of a step in thermal atomic layer etching. Materials and reagents are varied systematically, so this pair needn't be a known or workable etch.", "equation": "F* + SiHCl(CH₃)₂ → Cl* + SiHF(CH₃)₂", "notation": "A star marks what is bound to the surface. Each gas is the one written molecule, though some would condense or form dimers, as those of Al and Ga do strongly.", "surface": "GaN(0001), with three F for every four top Ga atoms. The reacting atom is one of the top Ga atoms, chosen for its bonds to F. It starts with 3 N and 3 F as neighbours, of which no F is terminal. Only paths that hand the ligand to that atom were searched.", "series": [{"series": "On fluorides and fluorinated surfaces, SiHCl(CH₃)₂ hands one Cl to a metal atom, and leaves with one of the surface's halogen atoms", "what_changes": "the surface", "here": "GaN(0001), with three F for every four top Ga atoms"}, {"series": "On GaN(0001), with three F for every four top Ga atoms, a reagent hands one Cl to one Ga atom, and leaves with one of the surface's halogen atoms", "what_changes": "the reagent", "here": "SiHCl(CH₃)₂"}, {"series": "On GaN(0001), with three F for every four top Ga atoms, a compound of Si hands one Cl to one Ga atom, and leaves with one of the surface's halogen atoms", "what_changes": "the ligands that stay", "here": "SiHCl(CH₃)₂"}], "method": {"slab": "The slab was cut from the bulk crystal, with 4 bilayers, and H on three in four of the back's N atoms, which fills its bands. The lowest 2 bilayers and those H are held. A search with a learned potential then led to a lower form of its top, which DFT confirmed and relaxed. For this record DFT relaxed all but the 76 held atoms of the slab's 152 (Ga₆₄N₆₄H₁₂F₁₂), in a periodic cell of 12.71 by 12.71 Å at 120° (1.40 nm²) that is 27.5 Å high.", "dft": "Plane-wave PAW DFT, with a cutoff of 570 eV (around which the plane waves fade out), the Γ point alone, Gaussian smearing of 0.02 eV and a dipole correction. Each gas is one molecule in a box, at the same cutoff. Structures were converged on r²SCAN+rVV10's own forces, to 0.03 eV/Å unless a doubt says otherwise, by our optimiser, in which a learned potential only chooses the next point. Each energy is then a single point with a search for lower electronic states, magnetic ones included. The values in HSE06-D3(BJ), rev-vdW-DF2, RPBE and ωB97M-V are such single points on r²SCAN+rVV10's structures, and not those methods' own minima or saddles. RPBE has no dispersion term, so can put a state that dispersion binds, as it does a large adsorbed molecule, far too high.", "search": "Paths were searched with the potential PET-MAD (PET-MAD-S 1.6, learned from r²SCAN without spin), with D3(BJ) added. From 16 choices of reacting atoms it relaxed 246 poses with the bonds half made, tried to climb from 48 of them to saddles, and drove the bonds from 20 other starts, and found 13 paths, repeats included. The choices were of these sorts: Si goes to a bridging F of the same Ga atom; Si goes to a bridging F that isn't bonded to that Ga atom; Si goes to a terminal F that isn't bonded to that Ga atom. 5 of the lowest paths were then tried in DFT. The record gives one that runs downhill from the gas if there is one, and otherwise the lowest, preferring those without side reactions. Each saddle has a negative curvature in DFT, and was followed down on both sides. A lower path, or another reaction altogether, may exist. Any barrier between the gas and the path's start wasn't searched for in DFT. Where a path's products lie above its saddle, it was ranked mostly by their energy in the potential. The potential also searched for deeper bound states, from about 30 starts in which the ligand had already passed.", "zero_point_terms": "They are harmonic, from the vibrations of 15 atoms at and around the reacting bonds, with all the others held. None is given for a value whose free molecule isn't wholly among those atoms.", "warnings": "The optimiser's points go through the program's interface for dynamics, which can warn of a trajectory's energy whenever the search jumps to an unrelated structure. A real change of electronic state at a given structure shows against its single point, and is then listed as a doubt."}, "known_errors": ["This sort missed our check against the temperatures at which chlorosilanes begin to exchange Cl for F on fluoride powders, which tests only an order. Over 14 cases, the path's highest point over the free reagent in r²SCAN+rVV10 put 16 of 22 like pairs (73%) in the measured order, where the mark was 75% and chance gives 50%. No other reagent or sort of surface was tested. Si(CH₃)₄, which doesn't react, lay above SiCl₄ on 5 of the 5 fluorides that have both values, where the mark was 5 of 6. No single step's measured barrier was found.", "A search with twice the effort and another seed led DFT to a highest saddle or a product over 0.1 eV lower in 8 of 28 repeated cases (by up to 1.19 eV), and to another sort of outcome in 3. On bare oxides alone, it found a lower one in 4 of 7. A finer k-mesh changed 14 cases' energies by 0.003 eV on average (0.4% of their mean size), and by at most 0.01.", "Molecules and crystals passed our check of the changes between like cases, against measured or tabulated enthalpies, which include the vibrations that these energies lack. r²SCAN+rVV10's mean errors, with their shares of the enthalpies' mean size, were 0.17 eV (5%) for 19 sublimations of halides, 0.10 eV (9%) for 13 gaseous dimers and adducts, 0.31 eV (33%) for 9 gas reactions that each exchange two to four F for Cl (half of it from InF₃ alone) and 0.33 eV (35%) for 4 reactions that form gaseous acetylacetonates. In the first two groups its values mostly lie above the enthalpies. On r²SCAN+rVV10's structures the four shares were 4, 8, 50 and 52% in HSE06-D3(BJ); 11, 10, 39 and 46% in rev-vdW-DF2; 43, 42, 41 and 53% in RPBE; 4, 5, 35 and 24% in ωB97M-V.", "Energies are electronic ones, extrapolated to no smearing, with no zero-point, thermal or entropy terms and no spin–orbit coupling. They hold for this slab and coverage, and the slab's size wasn't varied for this case."], "doubts": ["The slab is undoped, so the field of the crystal's spontaneous polarisation isn't screened by carriers.", "Some of these results are doubtful; see the notes after them."], "reacting_bonds": {"site_and_mechanism": "Si goes to a bridging F that isn't bonded to that Ga atom", "bonds_to_form": ["Cl155–Ga127", "Si153–F146"], "bonds_to_break": ["Si153–Cl155"]}, "outcome": "One saddle was found on the path. This path's largest rise is from the path's end to the products apart. Off this path, a larger rise is the leaving molecule's desorption (with any later settling of the surface), after the exchange, from the most strongly bound state that a separate search found.", "values": [{"quantity": "barrier", "definition": "The energy of the saddle less that of the adsorbed complex. The path itself starts 0.22 eV above the latter, and no barrier between those two was calculated.", "eV": {"r²SCAN+rVV10": 0.43, "HSE06-D3(BJ)": 0.65, "rev-vdW-DF2": 0.49, "RPBE": 0.9, "ωB97M-V": 0.38}, "agreement": "The slab's 4 methods with dispersion span 0.27 eV, or 63% of r²SCAN+rVV10's value.", "zero_point_term_to_add_eV": {"r²SCAN+rVV10": 0.01}}, {"quantity": "saddle's energy from the gas", "definition": "The energy of the saddle less that of the reactants apart. It's negative where the saddle lies below the gas's level.", "eV": {"r²SCAN+rVV10": -1.05, "HSE06-D3(BJ)": -1.04, "rev-vdW-DF2": -0.7, "RPBE": 0.7, "ωB97M-V": -0.99}, "agreement": "The slab's 4 methods with dispersion agree on the sign, and span 0.35 eV, or 33% of r²SCAN+rVV10's value. RPBE, without dispersion, has the opposite sign to r²SCAN+rVV10."}, {"quantity": "reverse barrier", "definition": "The energy of the saddle less that of the path's end.", "eV": {"r²SCAN+rVV10": 0.89, "HSE06-D3(BJ)": 0.99, "rev-vdW-DF2": 0.9, "RPBE": 1.1, "ωB97M-V": 0.95}, "agreement": "The slab's 4 methods with dispersion span 0.10 eV, or 11% of r²SCAN+rVV10's value.", "zero_point_term_to_add_eV": {"r²SCAN+rVV10": -0.01}}, {"quantity": "largest rise", "definition": "Each method's own largest rise from one state to a later one, between the reactants and the products, among the path's states that it calculated. In r²SCAN+rVV10 it's from the path's end to the products apart.", "eV": {"r²SCAN+rVV10": 1.3, "HSE06-D3(BJ)": 1.33, "rev-vdW-DF2": 0.99, "RPBE": 0.9, "ωB97M-V": 1.29}, "agreement": "The slab's 4 methods with dispersion span 0.34 eV, or 26% of r²SCAN+rVV10's value."}, {"quantity": "adsorption energy", "definition": "The energy of the adsorbed complex less that of the reactants apart. It's negative where the gas binds, before it reacts. Only places near the reacting sites were searched.", "eV": {"r²SCAN+rVV10": -1.48, "HSE06-D3(BJ)": -1.69, "rev-vdW-DF2": -1.19, "RPBE": -0.21, "ωB97M-V": -1.37}, "agreement": "The slab's 4 methods with dispersion agree on the sign, and span 0.50 eV, or 34% of r²SCAN+rVV10's value. RPBE, without dispersion, has the same sign as r²SCAN+rVV10."}, {"quantity": "reaction energy", "definition": "The energy of the products apart less that of the reactants apart. It's negative where the step releases energy. The surface after was relaxed from this path's end, and may not be in its lowest form.", "eV": {"r²SCAN+rVV10": -0.64, "HSE06-D3(BJ)": -0.71, "rev-vdW-DF2": -0.6, "RPBE": -0.37, "ωB97M-V": -0.65}, "agreement": "The slab's 4 methods with dispersion agree on the sign, and span 0.11 eV, or 17% of r²SCAN+rVV10's value. RPBE, without dispersion, has the same sign as r²SCAN+rVV10."}, {"quantity": "reaction energy before anything leaves", "definition": "The energy of the path's end less that of the reactants apart.", "eV": {"r²SCAN+rVV10": -1.94, "HSE06-D3(BJ)": -2.04, "rev-vdW-DF2": -1.59, "RPBE": -0.41, "ωB97M-V": -1.94}, "agreement": "The slab's 4 methods with dispersion agree on the sign, and span 0.45 eV, or 23% of r²SCAN+rVV10's value. RPBE, without dispersion, has the same sign as r²SCAN+rVV10."}, {"quantity": "desorption energy of what leaves", "definition": "The energy of the products apart less that of the path's end. It includes the surface's relaxation afterwards, and no barrier to it was searched for.", "eV": {"r²SCAN+rVV10": 1.3, "HSE06-D3(BJ)": 1.33, "rev-vdW-DF2": 0.99, "RPBE": 0.04, "ωB97M-V": 1.29}, "agreement": "The slab's 4 methods with dispersion agree on the sign, and span 0.34 eV, or 26% of r²SCAN+rVV10's value. RPBE, without dispersion, has the same sign as r²SCAN+rVV10."}, {"quantity": "reaction energy once the surface has settled", "definition": "The same equation's energy, with the surface after in the lowest form that a separate search found for the ligand on that atom. It was relaxed by DFT, at a cutoff of 570 eV throughout, and no path to it was calculated. This record's doubts don't cover that form. In that form, a ligand is mainly bonded to a neighbouring Ga atom.", "eV": {"r²SCAN+rVV10": -0.84, "rev-vdW-DF2": -0.83, "RPBE": -0.64, "HSE06-D3(BJ)": -0.94, "ωB97M-V": -0.85}, "agreement": "The slab's 4 methods with dispersion agree on the sign, and span 0.11 eV, or 13% of r²SCAN+rVV10's value. RPBE, without dispersion, has the same sign as r²SCAN+rVV10."}, {"quantity": "energy of the deepest bound state that a separate search found", "definition": "From the reactants apart. The potential proposed it, and DFT relaxed it. The way into it wasn't calculated. In it the exchange is done, and the molecule that is to leave is still adsorbed. It has the bonds Ga115–F146 1.94, Ga116–Cl155 2.57, Ga127–Cl155 2.34, F146–Si153 1.72, Si153–H154 1.48, Si153–C156 1.84 and Si153–C160 1.83 Å.", "eV": {"r²SCAN+rVV10": -2.15, "HSE06-D3(BJ)": -2.34, "rev-vdW-DF2": -1.85, "RPBE": -0.96, "ωB97M-V": -2.19}, "agreement": "The slab's 4 methods with dispersion agree on the sign, and span 0.49 eV, or 23% of r²SCAN+rVV10's value. RPBE, without dispersion, has the same sign as r²SCAN+rVV10."}, {"quantity": "rise from that state", "definition": "The energy of the leaving gas and the surface that this state leaves (which is lower than the surface after the step), less that state's. It is the leaving molecule's desorption (with any later settling of the surface), after the exchange, from the most strongly bound state that a separate search found. It matters only if the molecule reaches that state. The other values count from the path's own states.", "eV": {"r²SCAN+rVV10": 1.43, "HSE06-D3(BJ)": 1.57, "rev-vdW-DF2": 1.15, "RPBE": 0.5, "ωB97M-V": 1.45}, "agreement": "The slab's 4 methods with dispersion span 0.42 eV, or 29% of r²SCAN+rVV10's value."}], "rate_constants": {"about": "log₁₀ of rates in s⁻¹ over one saddle at one site, by harmonic transition-state theory. Each takes its method's energies, and r²SCAN+rVV10's quantum vibrations of the atoms that the zero-point terms cover, with those under 50 cm⁻¹ raised to that. The spread is that of the methods with dispersion. It isn't the whole error, since tunnelling, other paths, anharmonic motion and the other atoms' entropy are left out. None is given where a barrier is too low for the theory, or from a molecule that the method binds by under 3kT. They haven't been checked against measurements, and aren't rates of growth or etching.", "tables": [{"of": "From the adsorbed complex over the saddle. The molecule can desorb instead, so this doesn't rank gases by how readily they react. The products lie above this saddle, so the whole step can be far slower.", "rates": [{"celsius": 150, "log10_per_second": {"r²SCAN+rVV10": 6.8, "HSE06-D3(BJ)": 4.2, "rev-vdW-DF2": 6.1, "RPBE": 1.2, "ωB97M-V": 7.4}, "spread_in_decades": 3.2}, {"celsius": 250, "log10_per_second": {"r²SCAN+rVV10": 7.8, "HSE06-D3(BJ)": 5.8, "rev-vdW-DF2": 7.2, "RPBE": 3.3, "ωB97M-V": 8.3}, "spread_in_decades": 2.5}, {"celsius": 350, "log10_per_second": {"r²SCAN+rVV10": 8.5, "HSE06-D3(BJ)": 6.8, "rev-vdW-DF2": 8.0, "RPBE": 4.7, "ωB97M-V": 8.9}, "spread_in_decades": 2.1}]}, {"of": "Backwards from the path's end over the saddle. The molecule can desorb instead, so this doesn't rank gases by how readily they react.", "rates": [{"celsius": 150, "log10_per_second": {"r²SCAN+rVV10": 1.8, "HSE06-D3(BJ)": 0.6, "rev-vdW-DF2": 1.8, "RPBE": null, "ωB97M-V": 1.2}, "spread_in_decades": 1.2}, {"celsius": 250, "log10_per_second": {"r²SCAN+rVV10": 3.9, "HSE06-D3(BJ)": 2.9, "rev-vdW-DF2": 3.8, "RPBE": null, "ωB97M-V": 3.3}, "spread_in_decades": 1.0}, {"celsius": 350, "log10_per_second": {"r²SCAN+rVV10": 5.2, "HSE06-D3(BJ)": 4.4, "rev-vdW-DF2": 5.2, "RPBE": null, "ωB97M-V": 4.8}, "spread_in_decades": 0.8}]}]}, "states": {"about": "All of these are r²SCAN+rVV10's, unless a key names another method. An atom's number is its place in the cell, and a bonded neighbour is any atom within about 1.3 times the sum of the covalent radii, which at a saddle can be a mere contact. Energies count from the surface before the step, with any arriving gas far away. An imaginary wavenumber is from DFT's curvature along a direction that the optimiser's model gave, so its size is a lower limit. Stiff vibrations are the harmonic ones above 1300 cm⁻¹, of the atoms around the reacting bonds alone. A slab's gap and edges are those of the whole thin slab at its k-points, surface states and underside included, so they aren't the material's own. Where a molecule has no bound empty level, its LUMO is a state of its box. The dipole is the whole cell's, and is positive where its positive end is on top.", "in_order": [{"state": "the surface before the step", "is": "a minimum", "bonded_neighbours_Å": {"Ga127": "N107 1.98, N111 1.98, N100 1.99, F144 2.08, F147 2.12, F151 2.23", "F146": "Ga116 2.04, Ga122 2.10"}, "bader_charges_e": {"Ga127": 1.9, "F146": -0.76}, "gap_eV": {"r²SCAN+rVV10": 2.46, "HSE06-D3(BJ)": 3.31}, "band_edges_from_the_vacuum_eV": {"r²SCAN+rVV10": {"highest_filled": -8.17, "lowest_empty": -5.71}, "HSE06-D3(BJ)": {"highest_filled": -8.77, "lowest_empty": -5.46}}, "dipole_e_Å": -3.0}, {"state": "the arriving gas", "is": "a molecule of SiC₂H₇Cl", "lengths_Å": {"Si153–Cl155": 2.07}, "stiff_vibrations_per_cm": [2217], "bonded_neighbours_Å": {"Si153": "H154 1.48, C156 1.86, C160 1.86, Cl155 2.07", "Cl155": "Si153 2.07"}, "bader_charges_e": {"Si153": 2.92, "Cl155": -0.8}, "homo_lumo_gap_eV": {"r²SCAN+rVV10": 7.35, "HSE06-D3(BJ)": 7.63}}, {"state": "the adsorbed complex", "is": "a minimum off the path, the lowest that was found with the gas whole, which may lie at another site", "energy_eV": -1.48, "lengths_Å": {"Si153–Cl155": 2.17, "Cl155–Ga127": 2.45, "H154–Ga121": 1.79}, "stiff_vibrations_per_cm": [1935], "bonded_neighbours_Å": {"Ga121": "H154 1.79, N104 1.90, N105 1.90, N111 1.91", "Ga127": "N107 1.91, N100 1.92, N111 1.93, Cl155 2.45", "Si153": "H154 1.56, C160 1.83, C156 1.83, Cl155 2.17", "H154": "Si153 1.56, Ga121 1.79", "Cl155": "Si153 2.17, Ga127 2.45"}, "bader_charges_e": {"Ga121": 1.63, "Ga127": 1.68, "Si153": 2.85, "H154": -0.64, "Cl155": -0.68, "sum over the atoms from the gas": 0.31}, "gap_eV": {"r²SCAN+rVV10": 2.54, "HSE06-D3(BJ)": 3.37}, "dipole_e_Å": -2.56, "other_bonds_since_the_reactants": "Ga121–H154 formed, and Ga121–F145, Ga127–F144, Ga127–F147 and Ga127–F151 parted"}, {"state": "the path's start", "is": "a minimum", "energy_eV": -1.25, "lengths_Å": {"Cl155–Ga127": 2.89, "Si153–F146": 3.23, "Si153–Cl155": 2.12}, "other_bonds_since_the_reactants": "Ga116–H154, Ga119–F143 and Ga125–F147 formed, and Ga116–F146, Ga122–F150 and Ga127–F147 parted"}, {"state": "the saddle", "is": "a saddle", "energy_eV": -1.05, "lengths_Å": {"Cl155–Ga127": 2.71, "Si153–F146": 2.17, "Si153–Cl155": 2.26}, "angles_deg": {"Si153–Cl155–Ga127": 109, "Cl155–Si153–F146": 151}, "imaginary_wavenumber_per_cm": 128, "stiff_vibrations_per_cm": [2197], "bonded_neighbours_Å": {"Ga127": "N111 1.95, N107 1.99, N100 2.02, F144 2.10, F151 2.15, Cl155 2.71", "F146": "Ga122 1.86, Si153 2.17", "Si153": "H154 1.52, C156 1.83, C160 1.85, F146 2.17, Cl155 2.26, Ga116 3.01", "Cl155": "Si153 2.26, Ga127 2.71"}, "bader_charges_e": {"Ga127": 1.83, "F146": -0.78, "Si153": 2.88, "Cl155": -0.73}, "gap_eV": {"r²SCAN+rVV10": 2.53, "HSE06-D3(BJ)": 3.35}, "dipole_e_Å": -2.33, "other_bonds_since_the_reactants": "Ga116–Si153, Ga116–H154, Ga121–F144 and Ga125–F147 formed, and Ga116–F146, Ga120–F144, Ga122–F150 and Ga127–F147 parted"}, {"state": "the path's end", "is": "a minimum", "energy_eV": -1.94, "lengths_Å": {"Cl155–Ga127": 2.36, "Si153–F146": 1.69, "Si153–Cl155": 3.91}, "stiff_vibrations_per_cm": [1927], "bonded_neighbours_Å": {"Ga127": "N107 1.92, N111 1.95, N100 1.97, Cl155 2.36", "F146": "Si153 1.69, Ga122 2.04", "Si153": "H154 1.53, F146 1.69, C160 1.83, C156 1.83", "Cl155": "Ga127 2.36, Ga123 2.61"}, "bader_charges_e": {"Ga127": 1.72, "F146": -0.86, "Si153": 2.97, "Cl155": -0.6}, "gap_eV": {"r²SCAN+rVV10": 2.53, "HSE06-D3(BJ)": 3.36}, "dipole_e_Å": -2.33, "other_bonds_since_the_reactants": "Ga119–F143, Ga123–Cl155 and Ga125–F147 formed, and Ga116–F146, Ga119–F145, Ga122–F150, Ga127–F144 and Ga127–F147 parted"}, {"state": "the surface after the step", "is": "a minimum", "lengths_Å": {"Cl155–Ga127": 2.38}, "bonded_neighbours_Å": {"Ga127": "N107 1.91, N100 1.95, N111 1.95, Cl155 2.38", "Cl155": "Ga127 2.38, Ga116 2.55"}, "bader_charges_e": {"Ga127": 1.71, "Cl155": -0.58}, "gap_eV": {"r²SCAN+rVV10": 2.49, "HSE06-D3(BJ)": 3.33}, "band_edges_from_the_vacuum_eV": {"r²SCAN+rVV10": {"highest_filled": -8.12, "lowest_empty": -5.63}, "HSE06-D3(BJ)": {"highest_filled": -8.72, "lowest_empty": -5.39}}, "dipole_e_Å": -2.95, "other_bonds_since_the_reactants": "Ga116–F142, Ga116–Cl155, Ga119–F143 and Ga125–F147 formed, and Ga119–F145, Ga127–F144 and Ga127–F147 parted"}, {"state": "the leaving gas", "is": "a molecule of SiC₂H₇F", "lengths_Å": {"Si153–F146": 1.61}, "stiff_vibrations_per_cm": [2209], "bonded_neighbours_Å": {"F146": "Si153 1.61", "Si153": "H154 1.49, F146 1.61, C160 1.85, C156 1.85"}, "bader_charges_e": {"F146": -0.88, "Si153": 3.03}, "homo_lumo_gap_eV": {"r²SCAN+rVV10": 7.64, "HSE06-D3(BJ)": 7.98}}]}, "structures": {"about": "Positions in Å of the reacting groups and the atoms that hold them, with the vacuum along +z. The minima and saddles are r²SCAN+rVV10's. The slab is periodic in its plane, so two bonded atoms may be printed a cell apart.", "the path's start": "N100 4.79 9.98 14.71; N107 3.17 7.30 14.88; N111 1.68 10.14 14.59; Ga116 6.41 9.14 15.21; Ga122 7.93 11.89 15.39; Ga123 4.78 6.30 15.40; Ga127 3.12 9.19 15.44; F144 3.49 10.98 16.67; F146 7.87 11.68 17.15; F151 1.45 8.62 16.68; Si153 6.04 9.30 18.36; H154 6.67 9.37 16.95; Cl155 4.35 8.13 17.83; C156 7.17 8.34 19.42; H157 8.17 8.77 19.33; H158 6.84 8.42 20.46; H159 7.23 7.29 19.12; C160 5.52 10.97 18.92; H161 6.18 11.26 19.74; H162 5.61 11.74 18.16; H163 4.49 10.95 19.28", "the saddle": "N100 4.74 10.04 14.76; N107 3.17 7.32 14.90; N111 1.62 10.10 14.57; Ga116 6.38 9.15 15.17; Ga122 7.92 11.87 15.40; Ga123 4.77 6.30 15.41; Ga127 3.07 9.20 15.53; F144 2.92 10.99 16.62; F146 7.61 11.43 17.18; F151 1.37 8.57 16.67; Si153 6.14 10.07 18.02; H154 6.74 9.40 16.80; Cl155 4.44 8.60 17.79; C156 7.15 9.41 19.40; H157 8.02 10.06 19.54; H158 6.56 9.36 20.32; H159 7.50 8.41 19.13; C160 5.20 11.65 18.25; H161 5.80 12.24 18.96; H162 5.14 12.34 17.39; H163 4.19 11.48 18.62", "the path's end": "N100 4.77 10.04 14.72; N107 3.12 7.24 14.75; N111 1.72 10.09 14.68; Ga116 6.34 9.13 15.32; Ga122 7.93 11.91 15.27; Ga123 4.71 6.31 15.51; Ga127 3.21 9.05 15.38; F144 4.43 11.63 17.07; F146 8.15 11.62 17.27; F151 1.19 8.40 16.71; Si153 7.18 10.69 18.31; H154 6.48 9.93 17.18; Cl155 4.35 8.20 17.27; C156 8.15 9.54 19.35; H157 9.08 10.02 19.67; H158 7.55 9.33 20.24; H159 8.40 8.61 18.84; C160 6.16 11.88 19.24; H161 6.73 12.18 20.13; H162 5.91 12.76 18.66; H163 5.24 11.41 19.57", "the deeper bound state": "N100 4.79 10.06 14.68; N107 3.21 7.27 14.71; N111 1.65 10.03 14.80; Ga115 0.00 9.18 15.28; Ga116 6.33 9.04 15.44; Ga127 3.28 9.07 15.34; F146 -0.17 9.36 17.20; Si153 0.31 9.35 18.86; H154 1.78 9.33 18.76; Cl155 4.56 8.56 17.23; C156 -0.40 10.91 19.51; H157 -1.48 10.95 19.34; H158 -0.22 10.97 20.59; H159 0.05 11.78 19.04; C160 -0.41 7.82 19.57; H161 -0.01 6.93 19.10; H162 -0.18 7.79 20.64; H163 -1.50 7.81 19.46"}, "notes_on_the_results": {"doubts": ["By the surface after the step, Ga119–F143 formed too. The equation doesn't show that, and the energies include it.", "One of the potential's lowest adsorbed complexes reacted as DFT relaxed it, by this step or another, so there may be a way with no barrier.", "At the path's start F147 has already moved 3.0 Å, and bonded to a new metal atom. That move's saddle wasn't sought, and may be the higher one.", "This path leaves the surface 0.20 eV above its lowest form, so its reaction energy, and any rise to its products, overstate what the exchange has to cost."]}, "run_times": ["search for a molecule's low forms with the learned potential OrbMol-v2, 2 runs (11 atoms): 16 s each on 8 vCPUs (AMD EPYC).", "search for the step's paths with the learned potential PET-MAD and D3(BJ) (163 atoms): 7,869 s on 16 vCPUs (Intel Xeon).", "r²SCAN+rVV10 relaxation, with the learned potential PET-MAD choosing the steps, 14 runs (152 to 163 atoms): 59 to 466 s each on 16 vCPUs (AMD EPYC, Intel Xeon, Intel Xeon 6975P-C).", "r²SCAN+rVV10 single point, with a search for lower electronic states, 17 runs (152 to 163 atoms): 67 to 300 s each on 16 vCPUs (AMD EPYC, AMD EPYC 9R45, Intel Xeon, Intel Xeon 6975P-C).", "r²SCAN+rVV10 relaxation of a molecule in the DFT code, with the learned potential PET-MAD choosing the steps, 3 runs (11 atoms): 23 to 27 s each on 8 vCPUs (AMD EPYC, AMD EPYC 9755).", "r²SCAN+rVV10 single point of a molecule in the DFT code, with a search for lower electronic states, 5 runs (11 atoms): 29 to 39 s each on 8 vCPUs (AMD EPYC, AMD EPYC 9755).", "r²SCAN+rVV10 search for saddles and their ends in the DFT code, with the learned potential PET-MAD choosing the steps (163 atoms): 4,742 s on 16 vCPUs (Intel Xeon).", "rev-vdW-DF2 single point of a molecule in the DFT code, with a search for lower electronic states, 4 runs (11 atoms): 18 to 28 s each on 8 vCPUs (AMD EPYC).", "RPBE single point of a molecule in the DFT code, with a search for lower electronic states, 4 runs (11 atoms): 12 to 19 s each on 8 vCPUs (AMD EPYC, AMD EPYC 9755).", "HSE06-D3(BJ) single point of a molecule in the DFT code, with a search for lower electronic states, 4 runs (11 atoms): 26 to 35 s each on 8 vCPUs (AMD EPYC, AMD EPYC 9755).", "ωB97M-V single point of a molecule in the DFT code, with a search for lower electronic states, 2 runs (11 atoms): 90 to 129 s each on 8 vCPUs (AMD EPYC, Intel Xeon 6975P-C).", "rev-vdW-DF2 single point, with a search for lower electronic states, 5 runs (152 to 163 atoms): 62 to 170 s each on 16 vCPUs (AMD EPYC, AMD EPYC 9R45, Intel Xeon, Intel Xeon 6975P-C).", "RPBE single point, with a search for lower electronic states, 5 runs (152 to 163 atoms): 48 to 258 s each on 16 vCPUs (AMD EPYC, Intel Xeon).", "HSE06-D3(BJ) single point, with a search for lower electronic states, 3 runs (152 to 163 atoms): 17 to 24 s each on one H100.", "ωB97M-V single point, with a search for lower electronic states, 3 runs (152 to 163 atoms): 38 to 43 s each on one H100.", "rev-vdW-DF2 single points on 4 structures in the DFT code, with a search for lower electronic states (163 atoms): 283 s on 16 vCPUs (AMD EPYC).", "RPBE single points on 4 structures in the DFT code, with a search for lower electronic states (163 atoms): 198 s on 16 vCPUs (AMD EPYC).", "HSE06-D3(BJ) single points on 4 structures in the DFT code, with a search for lower electronic states (163 atoms): 77 s on one H100.", "ωB97M-V single points on 4 structures in the DFT code, with a search for lower electronic states (163 atoms): 153 s on one H100.", "r²SCAN+rVV10 force constants by finite differences in the DFT code, 5 runs (152 to 163 atoms): 745 to 2,040 s each on 16 vCPUs (AMD EPYC, AMD EPYC 9755, Intel Xeon).", "r²SCAN+rVV10 force constants by finite differences in the DFT code, 2 runs (11 atoms): 177 to 195 s each on 8 vCPUs (AMD EPYC, AMD EPYC 9755).", "search for bound states with the learned potential PET-MAD and D3(BJ) (163 atoms): 742 s on 16 vCPUs (AMD EPYC).", "HSE06-D3(BJ) single point, with a search for lower electronic states, 2 runs (152 atoms): 371 to 1,282 s each on 16 vCPUs (AMD EPYC, Intel Xeon).", "ωB97M-V single point, with a search for lower electronic states, 2 runs (152 atoms): 1,435 to 4,003 s each on 16 vCPUs (Intel Xeon).", "search for low forms with the learned potential PET-MAD and D3(BJ) (152 atoms): 1,244 s on 16 vCPUs (Intel Xeon).", "r²SCAN+rVV10 relaxation of a molecule in the DFT code, with the learned potential OrbMol-v2 choosing the steps, 2 runs (11 atoms): 19 to 21 s each on 16 vCPUs (AMD EPYC).", "a run of the DFT code that needed more memory, 2 runs (11 atoms): 24 to 42 s each on 8 vCPUs (AMD EPYC).", "ωB97M-V single point of a molecule in the DFT code, with a search for lower electronic states (11 atoms): 19 s on one H100.", "ωB97M-V single point of a molecule in the DFT code, with a search for lower electronic states (11 atoms): 17 s on one H200."]}